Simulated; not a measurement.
{"formula": "Ba2ScAlO5", "space_group": "Cm", "property": "second-order optical susceptibility", "method": {"name": "r²SCAN perturbation theory to third order, for the electrons at low frequency with the ions held", "program": "The DFT code, with our own scripts for the figures over directions", "known_error": "In our tests on 17 crystals with gaps over 1.5 eV in r²SCAN, a main entry was typically 15% from the one measured with infrared light and at worst 3 times it, in NaNO₂, and small entries were far rougher."}, "notes": ["The response has local fields but no excitons, and keeps r²SCAN's own gap, which is about 2.4 eV on its k-mesh, though a mesh can miss the band edges.", "d is half of χ⁽²⁾, in Voigt's notation with x, y and z along a, b and c. Symmetry, and Kleinman's at low frequency, gives the entries that aren't listed, and all change sign in the inverted crystal.", "A powder's d is Kurtz and Perry's root mean square over orientations, which ignores phase matching. The largest d is a size, without its sign.", "Miller's ratio is the powder's d over the cube of the mean linear susceptibility.", "The remaining notes are on the crystal's structure and ground state.", "The gap in r²SCAN is typically 20 to 30% too narrow, by our tests."], "caution": "Some of these results are doubtful; see the notes after them.", "values": {"powder_d_pm_per_V": 1.43, "largest_d_with_pump_and_harmonic_polarised_alike_pm_per_V": 2.27, "light_polarised_for_that_d": "at θ = 26° from z and φ = 0° from x", "d_pm_per_V": {"d12": -1.58, "d33": 1.35, "d13": 1.16, "d32": -1.02, "d11": -0.38, "d31": 0.18}, "refractive_indices_for_light_polarised": {"at θ = 67° from z and φ = 180° from x": 1.922, "at θ = 23° from z and φ = 0° from x": 1.926, "along b": 1.939}, "miller_ratio_pm_per_V": 0.071}, "structure": {"cell": {"a": 10.069, "b": 5.774, "c": 14.472, "beta": 90.61}, "sites": [["Ba", "2a", 0, 0, 0], ["Ba", "2a", 0.0024, 0, 0.2993], ["Ba", "2a", 0.3193, 0, 0.1497], ["Ba", "2a", 0.3504, 0, 0.658], ["Ba", "2a", 0.667, 0, 0.8343], ["Ba", "2a", 0.6768, 0, 0.4601], ["Sc", "2a", 0.008, 0, 0.5373], ["Sc", "2a", 0.3309, 0, 0.9075], ["Sc", "2a", 0.3377, 0, 0.3909], ["Al", "2a", 0.6447, 0, 0.0516], ["Al", "2a", 0.647, 0, 0.2439], ["Al", "2a", 0.9906, 0, 0.7732], ["O", "2a", 0.1653, 0, 0.7881], ["O", "2a", 0.1976, 0, 0.5095], ["O", "2a", 0.489, 0, 0.9925], ["O", "2a", 0.4933, 0, 0.3026], ["O", "2a", 0.9226, 0, 0.6606], ["O", "4b", 0.1182, 0.2871, 0.1475], ["O", "4b", 0.2372, 0.2665, 0.9845], ["O", "4b", 0.242, 0.2673, 0.311], ["O", "4b", 0.4252, 0.2499, 0.8236], ["O", "4b", 0.4386, 0.2415, 0.4714]], "relaxed_in": "r²SCAN", "starting_structure": "a calculated one from the Alexandria database"}, "ground_state": {"method": "r²SCAN", "program": "dft", "energy_above_hull_meV_per_atom": 71, "magnetic_order": "none"}, "notes_on_the_results": {"notes": ["A vibration at Γ is imaginary, at 51i cm⁻¹, so in r²SCAN the crystal would distort, unless zero-point motion or heat holds it. The values are for the structure as it stands."]}, "run_times": {"this_property": ["r²SCAN DFPT Raman tensors and χ⁽²⁾ with their ground state (27 atoms, 32 k-points, further k-points of its own for the field's response): 5.1 min on 16 vCPUs (Intel Xeon)."]}}